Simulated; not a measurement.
{"formula": "Cs2InSn2Br7", "space_group": "I4/mmm", "property": "relaxed structure and formation energy", "method": {"name": "r²SCAN+rVV10", "program": "dft"}, "notes": ["A learned potential took the relaxation's first steps, and DFT finished it. No distortion of lower symmetry was looked for, except any that an order of spins or orbitals brings, so the crystal may be unstable against one.", "The values with spin–orbit coupling rest on a further run, with no atom moved. All the others leave it out.", "The hull is built from a list of measured and predicted phases of these elements, in the same method. Most of those were relaxed by a learned potential and then loosely by DFT, which in a few left the potential's cell as it was.", "A label such as Br1 counts that element's sites, in the structure's order.", "The formation energy is relative to bcc Cs, fcc In, grey Sn and solid Br₂.", "Our list of phases has no other structure of this formula, so none was compared.", "The gap of a halide in r²SCAN+rVV10 is typically 25 to 35% too narrow, by our tests.", "With spin–orbit coupling a gap in r²SCAN+rVV10 is usually too narrow, so it needn't be nearer the real one than the gap without."], "values": {"formation_energy_eV_per_atom": -1.182, "energy_above_hull_meV_per_atom": 108, "cohesive_energy_eV_per_atom": 2.97, "band_gap_eV": 1.14, "gap_is_direct": true, "least_direct_gap_eV": 1.14, "density_g_per_cm3": 4.11, "volume_Å3_per_atom": 39.61, "magnetic_order": "none", "formation_energy_with_spin_orbit_eV_per_atom": -1.174, "band_gap_with_spin_orbit_eV": 0.93, "least_direct_gap_with_spin_orbit_eV": 0.93, "dimensions_of_bonding": 3, "is_polar": false, "nearest_neighbours_Å": {"Sn–Br": 2.87, "Cs–Br": 3.54, "In–Br": 3.89}, "neighbours": {"Cs": "9 Br (1 at 3.54, 4 at 3.81 and 4 at 4.10 Å)", "In": "12 Br (8 at 3.89 and 4 at 4.05 Å) [InBr₁₂ cuboctahedron]", "Sn": "6 Br (4 at 2.87, 1 at 2.88 and 1 at 2.92 Å) [SnBr₆ octahedron, angles 85 to 95°]", "Br1": "2 Sn at 2.88 Å (180° apart) and 4 In at 4.05 Å", "Br2": "1 Sn at 2.92 Å and 5 Cs (1 at 3.54 and 4 at 4.10 Å)", "Br3": "2 Sn at 2.87 Å (170° apart), 2 Cs at 3.81 Å and 2 In at 3.89 Å"}, "lowest_mixture_of_other_formulas": [{"formula": "Cs3In2Br9", "space_group": "P6_3/mmc", "share_of_atoms": 0.583, "formation_energy_eV_per_atom": -1.537, "structure_is_from": "Alexandria"}, {"formula": "CsSn2Br5", "space_group": "I4/mcm", "share_of_atoms": 0.333, "formation_energy_eV_per_atom": -1.18, "structure_is_from": "the Materials Project"}, {"formula": "Sn", "share_of_atoms": 0.083}], "energy_above_that_mixture_meV_per_atom": 108}, "structure": {"cell": {"a": 5.728, "c": 28.979}, "sites": [["Cs", "4e", 0, 0, 0.1777], ["In", "2a", 0, 0, 0], ["Sn", "4e", 0, 0, 0.4005], ["Br", "2b", 0, 0, 0.5], ["Br", "4e", 0, 0, 0.2998], ["Br", "8g", 0, 0.5, 0.091]], "relaxed_in": "r²SCAN+rVV10", "before_relaxation": {"source": "a calculated one from the Alexandria database", "space_group": "I4/mmm", "cell": {"a": 5.854, "c": 29.626}, "sites": [["Cs", "4e", 0, 0, 0.1795], ["In", "2a", 0, 0, 0], ["Sn", "4e", 0, 0, 0.4008], ["Br", "2b", 0, 0, 0.5], ["Br", "4e", 0, 0, 0.3014], ["Br", "8g", 0, 0.5, 0.0928]]}}, "notes_on_the_results": {"notes": ["Through its 12 Br, In shares faces with 4 In and 8 Sn, and corners with 4 In. Through its 6 Br, Sn shares faces with 4 In, and corners with 5 Sn (Sn–Br–Sn 170 to 180°). That count leaves out Cs.", "No moments survive from a start with parallel spins.", "The band gap is direct, at the zone-boundary point k = (0.5, 0.5, 0). The valence bands are as high at the zone-boundary point k = (0.5, 0.5, 0.5), to within 0.01 eV. Here k is in the reciprocal axes of the conventional cell."], "on_the_method": {"known_error": "On compounds with a large volume per atom in our tests, it missed measured formation enthalpies by 0.06 eV per atom and volumes by 1.7% on average. Its competing phases and elements may have used any of our builds. Put on one zero, their energies agreed within 0.13 meV per atom in nine of ten, but about one magnetic run in fifty ended in another state."}}, "run_times": {"relaxation_and_ground_state": ["The learned potential PET-MAD, first guess at the structure, which DFT may not use (12 atoms): 10 s on 4 vCPUs (AMD EPYC).", "r²SCAN+rVV10 single point, 2 runs (12 atoms, 25 k-points): 17 s and 21 s (spin-polarised) on 4 vCPUs (Intel Xeon).", "r²SCAN+rVV10 relaxation (12 atoms, 25 k-points, 7 steps): 25 s on 4 vCPUs (Intel Xeon).", "r²SCAN+rVV10 relaxation (12 atoms, 100 k-points, 4 steps): 7 s on 16 vCPUs (Intel Xeon).", "r²SCAN+rVV10 single point with band energies (12 atoms, 25 k-points, bands at 26 k-points): 9 s on 16 vCPUs (Intel Xeon).", "r²SCAN+rVV10 single point with band energies, 2 runs (12 atoms, 25 k-points): 18 s (bands at 7 k-points) and 19 s (bands at 8 k-points) on 4 vCPUs (Intel Xeon).", "r²SCAN+rVV10+SOC single point with band energies, 2 runs (12 atoms, 25 k-points): 11 s (with a search for the band edges over many further k-points) and 12 s (bands at 7 k-points) on 16 vCPUs (Intel Xeon).", "Together these used 18 vCPU-minutes."]}}